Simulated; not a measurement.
{"formula": "CuInSeS", "space_group": "Cc", "property": "electric field gradients and quadrupole couplings", "method": {"name": "r²SCAN", "program": "dft", "known_error": "In our tests on 74 crystals, 83 quadrupole couplings of various elements lay typically 10% from the measured ones, and within 25% four times in five, though small ones can be far off."}, "notes": ["The gradients are for atoms at rest. Vzz is the tensor's principal value of largest size. A coupling is the size of eQVzz/h, for the isotope's tabulated quadrupole moment Q (Stone, IAEA, INDC(NDS)-0833, 2021).", "Spin–orbit coupling is left out, which can move the gradients at and beside In. In our tests it moved some heavy elements' by next to nothing, and Bi's in Bi₂Se₃ by over half.", "The remaining notes are on the crystal's structure and ground state.", "r²SCAN puts Cu's and Ag's filled d levels too high, so such a compound's gap is typically 0.6 to 1.1 eV too narrow, and can close."], "caution": "Some of these results are doubtful; see the notes after them.", "values": {"sites": {"Cu": {"Vzz_1e21_V_per_m2": 1.78, "asymmetry": 0.98, "isotope": "63Cu", "quadrupole_coupling_size_MHz": 9.45, "highest_NQR_line_MHz": 5.43}, "In": {"Vzz_1e21_V_per_m2": 0.62, "asymmetry": 0.37, "isotope": "115In", "quadrupole_coupling_size_MHz": 11.5, "highest_NQR_line_MHz": 1.9}, "Se": {"Vzz_1e21_V_per_m2": -16.5, "asymmetry": 0.38}, "S": {"Vzz_1e21_V_per_m2": -5.97, "asymmetry": 0.75, "isotope": "33S", "quadrupole_coupling_size_MHz": 10.0, "highest_NQR_line_MHz": 5.46}}}, "structure": {"cell": {"a": 8.006, "b": 8.007, "c": 6.958, "beta": 125.06}, "sites": [["Cu", "4a", 0, 0.1088, 0], ["In", "4a", 0.0193, 0.3709, 0.4992], ["Se", "4a", 0.3713, 0.1419, 0.2489], ["S", "4a", 0.401, 0.3873, 0.7497]], "relaxed_in": "r²SCAN", "starting_structure": "a calculated one from the Open Quantum Materials Database"}, "ground_state": {"method": "r²SCAN", "program": "dft", "energy_above_hull_meV_per_atom": 2, "magnetic_order": "none"}, "notes_on_the_results": {"notes": ["By Löwdin's projections, Cu's d orbitals hold 9.82 electrons, and dxy + dx²−y² − (dxz + dyz)/2 − dz² is −0.01, with z along the axis of Vzz. These counts move charge from anions to cations, so they compare only between sites with like neighbours, and to about 0.03 electron. A positive imbalance makes Vzz more positive, but uneven p orbitals, which aren't counted, often outweigh it.", "Where the asymmetry is near 1, Vzz's sign and axis say little."]}, "run_times": {"this_property": ["r²SCAN single point with electric field gradients (8 atoms, 200 k-points): 26 s on 4 vCPUs (AMD EPYC).", "r²SCAN single point (8 atoms, 200 k-points): 29 s on 4 vCPUs (AMD EPYC).", "Together these used 3.7 vCPU-minutes."]}}